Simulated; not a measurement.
{"formula": "FeBrO2", "space_group": "P2/c", "property": "magnetic ordering temperature, exchange couplings and magnons", "method": {"name": "r²SCAN linear response, with a classical Monte Carlo", "program": "The DFT code and UppASD 6.0.2", "known_error": "On insulators it came within a fifth of the measured ordering temperature for 10 of 16 in our first test, but within a quarter for only 3 of 11 in a second, where it gave 0.5 to 5 times the measured one."}, "notes": ["The spins are turned slightly, with all the electrons free to relax, and the energy is mapped on E = −Σ J e·e over pairs of unit vectors, so a positive J favours parallel spins.", "The response is on a k-mesh of 480 points, with 172 empty bands and a smearing of 0.1 eV.", "The response leaves out the U with which the crystal was relaxed.", "The Curie–Weiss temperature is much rougher than an ordering temperature, and can have the wrong sign where couplings compete.", "The remaining notes are on the crystal's structure and ground state.", "The crystal's structure is within 0.1 Å of space group C2/m.", "In our tests on oxides, the gap in r²SCAN with a U missed measured ones by 0.5 eV on average, and was about as often too wide as too narrow.", "r²SCAN+U can choose the wrong magnetic order, or give one to a crystal that really has none."], "caution": "Some of these results are doubtful; see the notes after them.", "structure": {"cell": {"a": 6.418, "b": 3.264, "c": 5.567, "beta": 114.56}, "sites": [["Fe", "2e", 0, 0.2461, 0.25], ["Br", "2f", 0.5, 0.2511, 0.25], ["O", "4g", 0.1584, 0.253, 0.9885]], "relaxed_in": "r²SCAN+U (U = 2.5 eV on Fe)", "starting_structure": "a calculated one from the Alexandria database"}, "values": {"neel_temperature_K": null}, "ground_state": {"method": "r²SCAN+U", "program": "dft", "energy_above_hull_meV_per_atom": 258, "magnetic_order": "antiferromagnetic"}, "notes_on_the_results": {"notes": ["Since this calculation closes the gap, none of the figures below is given as a value.", "In this calculation it is a metal, although the ground state has a gap, so what follows are a metal's couplings and may be far from the insulator's. Its spins are Fe 4.76 μB, with what they induce around them.", "The chief couplings in meV, each with the first atom's number of such neighbours and how their spins lie: Fe–Fe −5.5 (2 at 3.21 Å, parallel), −13.9 (2 at 3.24 Å, opposed), −21.6 (2 at 3.26 Å, opposed), −1.5 (2 at 6.06 Å, opposed), −1.0 (2 at 6.06 Å, parallel), −2.9 (2 at 6.52 Å, opposed), +0.1 (2 at 6.52 Å, parallel), +1.0 (4 at 7.29 Å, parallel).", "All of one atom's couplings add up to: Fe +74.2 meV. In such a sum each counts as positive where it favours this order. The model fades them out between 7 and 14 Å, and each sum is of the faded ones, though the chief couplings are given whole. In the model, parallel spins lie 82 meV per spin above this order, with the structure held.", "In the model this order is stable against every small turn, so no spiral, canting or other order lies lower.", "In a classical Monte Carlo (UppASD) it orders at 191 K, against 287 K in mean field. The Curie–Weiss temperature is −350 K.", "Magnons, by UppASD's linear spin-wave theory without anisotropy: their band is 34 meV wide, and long waves travel at 13 km/s in the fastest direction and 7.6 in the slowest. The higher magnons would be broadened by the electrons' spin flips.", "The remaining notes are on the crystal's structure and ground state.", "The crystal's relaxation began in space group R-3m with 4 atoms in the primitive cell, and didn't keep that symmetry."]}, "run_times": {"this_property": ["r²SCAN single point (16 atoms, 75 k-points, spin-polarised, light settings): 49 s on 4 vCPUs (Intel Xeon).", "r²SCAN single point with exchange couplings (16 atoms, 480 k-points, spin-polarised): 41 min on 16 vCPUs (AMD EPYC).", "UppASD, classical Heisenberg Monte Carlo temperature scan with the model's ground state and spin waves (4 spins and 412 couplings per cell, supercells of some thousands of spins): 23 s on 16 vCPUs (AMD EPYC).", "Together these used 11 vCPU-hours."]}}